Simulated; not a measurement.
{"property": "migration barrier of a dopant or an impurity", "host": "AlN", "host_structure": "wurtzite", "guest": "Hf", "defect": "interstitial Hf", "charge": 4, "unpaired_electrons": 0, "choice_of_charge": "A rough first look in r²SCAN tried the charges +4, +3 and +2. This one was taken as the lowest of those over part of the gap. It needn't be the stable one at a given Fermi level.", "definition": "The highest point of the lowest path that was found on which the guest can travel without end in at least one direction, counted from the defect's lowest form (a form is a relaxed local minimum), at a fixed charge and spin. As for diffusion in equilibrium, the path needn't pass through that form, though a guest that starts there has to get out of it first. The guest may take a host atom's site while that atom stays beside it (within 3.3 Å for the lowest form, unless the path has a lower one, and about 4.7 Å on the way, or 0.3 Å more in the larger cell). It leaves out the energy to form the defect, and any trapping at others.", "method": "Plane-wave PAW DFT in our DFT code, on the host's r²SCAN lattice, with the supercell fixed and all atoms free. Forms were relaxed from many starts and joined by climbing-image elastic bands, in r²SCAN at 420 eV, in 96 sites with one mean-value k-point. The search then went on from its low forms and hops in 300 sites with the Γ point. In all it took 174 relaxations and 144 bands in r²SCAN. r²SCAN's barrier is from single points on the deciding structures, at 520 eV with one mean-value k-point. HSE06's adds to each of those the change from r²SCAN to HSE06 in the 96-site cell, where both relaxed the forms and the bands. HSE06 had no search of its own. The barrier has no spin polarisation. Single points at 420 eV, with the searches' k-points, then tested the lowest form and the highest saddle against r²SCAN's triplet and, if that lay under 2.5 eV above, against a start with opposite spins. Warnings about magnetism can come from those. A charged cell has a uniform background, and no correction, which would nearly cancel in a barrier. There is no zero-point, thermal, spin–orbit or added dispersion term.", "known_errors": "Against measured barriers of interstitials, r²SCAN missed 13 in covalent semiconductors, mostly silicon, by 0.11 eV on average (at worst 0.75 too low); 5 of H, Li and He in TiO₂, SnO₂ and In₂O₃ by 0.42 eV on average (at worst 1.15 too low); and 10 loosely measured ones, most in nitrides, by 0.43 eV on average (at worst 1.15 too low). HSE06 did about as well. None was of a halogen or in HfO₂, ZrO₂ or Al₂O₃, and a measured barrier can include trapping or be along a harder direction. The search can miss a lower form or path. A second one, with other random starts and twice the effort, moved 3 of 97 barriers by over 0.1 eV. VASP, on the same structures, came within 0.02 eV of 18 r²SCAN barriers of closed-shell defects in hosts with a gap, on average, and 0.11 at worst.", "doubts": ["Some of these results are doubtful; see the notes after them."], "migration_barrier_eV": {"r2SCAN": 1.8, "HSE06": 1.79}, "r2SCAN_barrier_is_for_travel": "within the (0 0 1) plane", "directions": {"about": "These are r²SCAN's as relaxed, and those by extent count from form A. Directions and planes are in the conventional cell, and stand for their equivalents, which together may span more dimensions than one path does. All but the lowest had a lighter search, and so are upper bounds.", "r2SCAN_barriers_by_extent_of_travel_eV": {"within the (0 0 1) plane": 1.81, "in all three dimensions": 2.32}}, "path": {"about": "Structures and energies here are r²SCAN's as relaxed, before the final single points, and energies count from form A. A letter stands for all of a form's copies by symmetry, and a hop may be taken either way. Up to five of the lowest forms are listed, with those on the path. Other atoms than those named may lie well off their sites.", "forms": {"A": {"r2SCAN_energy_eV": 0.0, "is": "Hf on a site of Al, with a displaced Al atom 2.9 Å from it. Nearest to the guest are 4 N at 2.00 to 2.06 Å."}, "B": {"r2SCAN_energy_eV": 0.26, "is": "Hf on a site of Al, with a displaced Al atom 2.7 Å from it. Nearest to the guest are 4 N at 1.99 to 2.07 Å."}, "C": {"r2SCAN_energy_eV": 0.41, "is": "Hf 0.4 Å from a site of Al, with a displaced Al atom 2.6 Å from it. Nearest to the guest are 4 N at 1.96 to 2.14 Å."}, "D": {"r2SCAN_energy_eV": 0.43, "is": "Hf between the sites. Nearest to the guest are 4 N at 1.99 to 2.18 Å and 2 N at 2.45 Å."}, "E": {"r2SCAN_energy_eV": 0.48, "is": "Hf between the sites. Nearest to the guest are 3 N at 2.03 Å and 3 N at 2.38 Å."}}, "hops": [{"hop": 1, "between": ["D", "A"], "largest_moves": "Al by 2.2 Å and Hf by 1.9 Å", "r2SCAN_energies_along_it_eV": [0.43, 0.74, 1.11, 1.81, 1.56, 1.24, 0.4, 0.36, 0.28, 0.0], "is_the_highest": true}, {"hop": 2, "between": ["E", "D"], "largest_moves": "Al by 0.7 Å", "r2SCAN_energies_along_it_eV": [0.48, 0.51, 0.55, 0.49, 0.43]}], "a_sequence_of_hops_that_repeats": [1, 2, 2, 1], "at_the_highest_saddle": "Nearest to the guest are 5 N at 1.95 to 2.37 Å."}, "r2SCAN_as_relaxed_by_sites_in_the_supercell_eV": {"96": 1.78, "300": 1.81, "96, for the larger cell's form and saddle": 1.78}, "structures": {"about": "The cells are the host's r²SCAN ones. The atoms are those within 4.5 Å of the guest, in Å from it, as r²SCAN relaxed them. The saddle needn't lie beside the lowest form.", "space_group": "P6_3mc (186)", "conventional_cell_ang": [[3.107, 0.0, 0.0], [-1.553, 2.69, 0.0], [0.0, 0.0, 4.978]], "supercell_ang": [[0.0, 0.0, 14.935], [15.533, 0.0, 0.0], [-7.767, 13.452, 0.0]], "lowest_form": ["Hf 0.00 0.00 0.00", "N 0.00 -1.88 -0.68", "N 0.00 0.08 2.01", "N -1.53 1.14 -0.77", "N 1.53 1.14 -0.77", "Al 0.00 2.29 -1.70", "N 0.00 0.09 -3.07", "Al 0.00 -1.78 2.54", "Al 1.59 -2.70 -0.03", "Al -1.59 -2.70 -0.03", "Al 0.00 -1.81 -2.58", "Al 3.17 0.08 -0.04", "Al -3.17 0.08 -0.04", "Al -1.59 0.99 2.58", "Al 1.59 0.99 2.58", "Al 1.69 0.86 -2.72", "Al -1.69 0.86 -2.72", "Al 1.66 2.88 0.14", "Al -1.66 2.88 0.14", "N 1.55 -2.61 1.86", "N -1.55 -2.61 1.86", "N 3.08 -1.69 -0.64", "N -3.08 -1.69 -0.64", "N 3.07 0.09 1.84", "N -3.07 0.09 1.84", "N 0.00 3.60 -0.46", "N 1.57 2.76 1.97", "N -1.57 2.76 1.97", "Al 3.11 -1.72 2.46", "Al -3.11 -1.72 2.46", "N 1.45 2.73 -3.10", "N -1.45 2.73 -3.10", "N 1.57 -2.63 -3.13", "N -1.57 -2.63 -3.13", "Al 3.13 -1.77 -2.54", "Al -3.13 -1.77 -2.54", "Al 0.00 3.68 2.53", "N 3.20 0.02 -3.16", "N -3.20 0.02 -3.16"], "highest_saddle": ["Hf 0.00 0.00 0.00", "N -1.09 0.55 1.52", "N 0.57 1.43 -1.34", "N -1.07 -1.35 -1.19", "N 1.89 0.54 1.10", "N 0.40 -2.05 1.12", "Al 2.27 0.60 -0.89", "Al 0.51 -2.38 -0.83", "Al 0.48 1.61 2.04", "N 1.96 -1.24 -1.31", "Al -1.21 -1.35 2.00", "Al -1.86 0.01 -2.01", "Al 2.03 -1.27 1.82", "Al 0.46 3.25 -0.71", "N -2.76 1.45 -1.47", "N 0.44 3.24 1.20", "Al -2.68 -2.24 -0.63", "Al 0.48 1.47 -3.23", "Al -2.71 1.47 1.86", "N -2.69 -2.17 1.25", "N -1.20 0.51 -3.71", "Al 2.02 -1.26 -3.25", "N 0.45 1.46 3.84", "N -1.12 -1.28 3.83", "N 3.70 1.50 -1.38", "Al -2.65 3.22 -0.74", "Al 3.56 1.46 1.76", "Al 3.58 -2.16 -0.72", "N 3.54 -2.14 1.17", "N 2.01 0.54 -3.79", "N 0.46 -4.07 -1.37", "N -2.65 3.21 1.17", "Al 0.44 -3.95 1.77", "Al -4.26 0.57 -0.69", "N 1.98 -1.24 3.70", "Al -1.07 -1.38 -4.03", "N -4.20 0.55 1.19", "N -1.10 4.11 -1.32", "N -4.10 -1.21 -1.35", "N 0.52 -2.21 -3.87"]}, "notes_on_the_results": {"doubts": ["In r²SCAN a form with the displaced host atom further from the guest, or the host further rearranged, lies up to 0.6 eV below the lowest compact form. It isn't the zero here, so the barrier may be too low by that much, or the defect may break up before it travels."]}, "warnings_in_any_run_including_those_set_aside": {"cutoff_below_recommended": "The cutoff of 420 eV is below the recommended 500 eV.", "lost_moment": "An atom or the cell lost its initial magnetic moment.", "changed_orbitals": "An atom's p, d or f electrons moved to other orbitals or atoms between two SCF runs.", "neb_end_point": "The first end point is at least 0.015 eV higher than another geometry on the same side of the energy maximum, so the barrier from this end point is underestimated."}, "run_times": ["a first look at one charge, with several r²SCAN relaxations side by side, in our DFT code (97 atoms): 172 s on 16 vCPUs (AMD EPYC).", "a stretch of the search, which is many r²SCAN relaxations and elastic bands, in our DFT code, 4 runs (97 to 301 atoms): 247 to 6,456 s each on 16 vCPUs (AMD EPYC).", "r²SCAN single point, in our DFT code, 2 runs (97 atoms): 17 to 18 s each on 16 vCPUs (AMD EPYC).", "r²SCAN single point, at the higher cutoff and on the finer mesh, in our DFT code, 2 runs (301 atoms): 43 to 49 s each on 16 vCPUs (AMD EPYC).", "relaxations in r²SCAN and then in HSE06, in our DFT code (97 atoms): 51 s on 16 vCPUs (AMD EPYC).", "elastic bands in r²SCAN and then in HSE06, with their ends' relaxations, in our DFT code (97 atoms): 294 s on 16 vCPUs (AMD EPYC).", "HSE06 single point, in our DFT code (97 atoms): 43 s on 16 vCPUs (AMD EPYC).", "r²SCAN single points that test a closed shell against spin-polarised states, in our DFT code, 3 runs (97 to 301 atoms): 39 to 110 s each on 16 vCPUs (AMD EPYC)."]}